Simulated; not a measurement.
{"material": "amorphous Hf₀.₆Sc₀.₄O₁.₃₁N₀.₃₃ on GaN", "family": "amorphous insulators on GaN and silicon carbide", "design": {"channel": "GaN", "host": "Hf", "guest": "Sc", "share": 0.4, "nitrogen": 0.2}, "what": "one cell of amorphous Hf₀.₆Sc₀.₄O₁.₃₁N₀.₃₃", "formula": "Hf24Sc16N14O51", "method": "Quenched from the melt with the learned potential PET-MAD, which also gave the vibrations, and relaxed with its cell in r²SCAN (our DFT code). The gap with vibrations is from one snapshot, so its difference from the gap at rest is noisy. A gap is at Γ. It passes over one filled level for every 20 anions, and up to as many empty ones that are spread over fewer than ten atoms. The optical permittivity is from r²SCAN in VASP.", "check_against_measurements": {"summary": "Barriers for holes were compared with 18 photoemission values from three groups, mostly of simple oxides on GaN. A change of insulator within one group's values was 0.63 eV off, against 1.03 eV for predicting no change, but among the metal oxides alone it was hardly better than predicting no change. Barriers for electrons failed the same check (1.6 eV off, no better than no change), and oxynitrides, the interface's own dipole and the other properties are unchecked.", "properties": {"barrier for holes": {"bar": "missed, with an error in a change of 0.63 eV, where 0.5 was allowed and predicting no change gives 1.03", "least_change_taken_as_resolved": "0.65 eV"}}, "failed": {"barrier for electrons": "an error in a change of 1.63 eV, against a bar of 0.50 and 1.60 for predicting no change"}}, "known_limit": "Against 12 measured cases on GaN and SiC, ten of this method's conduction edges were within about 0.8 eV, as often high as low. MgO's was about 3 eV too low, and that of an oxide of Al and Ti 1.5 eV too high. So a change in the barrier for electrons between insulators was no better than predicting none.", "caveats": ["By our own rule, a cell is partly crystallised if its cations' strongest Bragg peak is over half a perfect crystal's. Glassy ones have 0.15 to 0.4 of it, and some lie between.", "The hybrid's gaps of these glasses can miss those of real films by about 2 eV either way. Silica's is 9.9 eV against a measured 8.9 (Afanas'ev and Stesmans, 2000), and MgO's barriers on GaN are 2.3 eV for holes and 0.1 for electrons, against a measured 1.2 and 2.8 (Supardan and colleagues, 2019)."], "quench_ps": 14.4, "partly_crystallised": false, "density_g_cm3": 7.078, "optical_permittivity_zz": 4.597, "gap_ev": {"r2scan": 3.602, "hse06": 4.536, "dielectric_dependent_pbe0": 5.012, "dielectric_dependent_pbe0_with_vibrations": 4.847}, "cations": {"Hf": {"anions_around": 5.958, "median_bond_angstrom": 2.118}, "Sc": {"anions_around": 5.5, "median_bond_angstrom": 2.104}}, "largest_force_left_ev_angstrom": 0.037, "structure_from_learned_potential": {"lattice_angstrom": [[11.209, 0.0, 0.0], [0.0, 11.209, 0.0], [0.0, 0.0, 11.209]], "sites_fractional": [["O", 0.34, 0.1447, 0.0497], ["Hf", 0.1216, 0.1612, 0.4663], ["Hf", 0.1466, 0.2689, 0.7296], ["Sc", 0.1334, 0.6821, 0.0356], ["Hf", 0.2206, 0.8671, 0.5687], ["O", 0.2561, 0.1981, 0.8514], ["N", 0.7773, 0.6707, 0.1257], ["Hf", 0.6404, 0.2053, 0.3921], ["O", 0.1656, 0.2672, 0.1593], ["O", 0.5759, 0.8565, 0.1122], ["Hf", 0.8449, 0.275, 0.6162], ["O", 0.9266, 0.9061, 0.217], ["O", 0.7329, 0.5976, 0.3982], ["Hf", 0.8271, 0.7362, 0.933], ["O", 0.3359, 0.8019, 0.4082], ["O", 0.3911, 0.0018, 0.238], ["O", 0.956, 0.151, 0.067], ["O", 0.5437, 0.8035, 0.5489], ["O", 0.7143, 0.1558, 0.555], ["Hf", 0.6235, 0.5955, 0.2316], ["N", 0.4877, 0.1953, 0.7094], ["O", 0.0816, 0.6862, 0.539], ["Hf", 0.4058, 0.143, 0.5506], ["O", 0.0364, 0.0827, 0.8778], ["O", 0.3464, 0.9827, 0.5937], ["N", 0.7069, 0.4364, 0.222], ["O", 0.1305, 0.7791, 0.2882], ["Sc", 0.8993, 0.2397, 0.9055], ["O", 0.6482, 0.8212, 0.3351], ["O", 0.5197, 0.2297, 0.2351], ["O", 0.9062, 0.3825, 0.7814], ["Hf", 0.3995, 0.4453, 0.4065], ["Sc", 0.3141, 0.5646, 0.751], ["Sc", 0.4197, 0.6821, 0.5157], ["N", 0.1524, 0.4523, 0.6955], ["O", 0.7317, 0.151, 0.2289], ["O", 0.1365, 0.9753, 0.4467], ["O", 0.4296, 0.4209, 0.8079], ["Sc", 0.5184, 0.3695, 0.6507], ["O", 0.0746, 0.3211, 0.9124], ["Hf", 0.1518, 0.1697, 0.009], ["Sc", 0.9692, 0.9616, 0.0367], ["O", 0.4601, 0.6506, 0.8437], ["N", 0.5057, 0.3066, 0.4723], ["N", 0.5237, 0.5825, 0.078], ["O", 0.9293, 0.6333, 0.7865], ["Sc", 0.0872, 0.9615, 0.2723], ["Hf", 0.7103, 0.7442, 0.4927], ["O", 0.5349, 0.0618, 0.4361], ["Sc", 0.7516, 0.8463, 0.1826], ["Hf", 0.0434, 0.4952, 0.8485], ["Hf", 0.0807, 0.4999, 0.5279], ["N", 0.1499, 0.9975, 0.0949], ["O", 0.6468, 0.7648, 0.9036], ["Hf", 0.8437, 0.4566, 0.3704], ["Sc", 0.989, 0.7305, 0.381], ["O", 0.6954, 0.668, 0.6635], ["Hf", 0.3464, 0.1983, 0.2275], ["O", 0.9462, 0.3911, 0.2116], ["O", 0.5963, 0.1288, 0.9687], ["Sc", 0.795, 0.5195, 0.7126], ["Sc", 0.9012, 0.2109, 0.2259], ["O", 0.3198, 0.3741, 0.2656], ["N", 0.8182, 0.1513, 0.7691], ["O", 0.6098, 0.946, 0.766], ["Sc", 0.6499, 0.1071, 0.7155], ["Hf", 0.9567, 0.0282, 0.7352], ["O", 0.523, 0.345, 0.9993], ["N", 0.4623, 0.6003, 0.3395], ["Hf", 0.6381, 0.2473, 0.0979], ["O", 0.2889, 0.156, 0.3894], ["O", 0.9853, 0.5501, 0.0128], ["Hf", 0.3265, 0.9524, 0.0823], ["Hf", 0.2856, 0.681, 0.2703], ["Sc", 0.6185, 0.9511, 0.9507], ["Hf", 0.4729, 0.7425, 0.0134], ["Hf", 0.557, 0.5038, 0.9244], ["Hf", 0.9624, 0.7709, 0.6603], ["O", 0.8157, 0.2843, 0.4116], ["O", 0.1894, 0.6022, 0.8867], ["N", 0.015, 0.1798, 0.6232], ["O", 0.7923, 0.9104, 0.0134], ["Hf", 0.8285, 0.4891, 0.0834], ["O", 0.0193, 0.1276, 0.3231], ["N", 0.0823, 0.9008, 0.6786], ["Sc", 0.4326, 0.2275, 0.8847], ["N", 0.9005, 0.4613, 0.5565], ["N", 0.3122, 0.7647, 0.1057], ["O", 0.1821, 0.5668, 0.1682], ["O", 0.431, 0.9136, 0.9387], ["Hf", 0.1342, 0.4204, 0.2573], ["O", 0.9979, 0.79, 0.9871], ["O", 0.7402, 0.5395, 0.912], ["O", 0.6909, 0.3804, 0.6778], ["O", 0.4125, 0.5124, 0.5841], ["Sc", 0.4877, 0.9092, 0.3652], ["O", 0.0998, 0.3445, 0.4222], ["O", 0.8652, 0.8681, 0.7841], ["Sc", 0.5669, 0.779, 0.7403], ["O", 0.7863, 0.3196, 0.0205], ["O", 0.2316, 0.5379, 0.4036], ["O", 0.3101, 0.7214, 0.6502], ["O", 0.9979, 0.5555, 0.3516], ["O", 0.2522, 0.2304, 0.595], ["N", 0.8737, 0.8087, 0.5053]]}, "structure_after_r2scan": {"lattice_angstrom": [[11.192, 0.015, 0.099], [0.015, 11.26, 0.248], [0.099, 0.248, 11.204]], "sites_fractional": [["O", 0.3422, 0.1475, 0.0519], ["Hf", 0.1194, 0.162, 0.4669], ["Hf", 0.1406, 0.267, 0.7307], ["Sc", 0.1396, 0.6824, 0.0276], ["Hf", 0.2205, 0.8648, 0.5648], ["O", 0.2534, 0.2044, 0.855], ["N", 0.7775, 0.668, 0.1225], ["Hf", 0.6419, 0.211, 0.3938], ["O", 0.1679, 0.2695, 0.1605], ["O", 0.5763, 0.8416, 0.1071], ["Hf", 0.8445, 0.2751, 0.6159], ["O", 0.9284, 0.8929, 0.2215], ["O", 0.7406, 0.6102, 0.3869], ["Hf", 0.8364, 0.7328, 0.935], ["O", 0.335, 0.7991, 0.4091], ["O", 0.3914, 0.0028, 0.2432], ["O", 0.9595, 0.1461, 0.0718], ["O", 0.5415, 0.8015, 0.5502], ["O", 0.7115, 0.1621, 0.5607], ["Hf", 0.6196, 0.5933, 0.2272], ["N", 0.4825, 0.1956, 0.7131], ["O", 0.0725, 0.6857, 0.5355], ["Hf", 0.405, 0.1448, 0.5544], ["O", 0.0387, 0.0859, 0.8775], ["O", 0.3499, 0.9774, 0.5843], ["N", 0.7061, 0.4375, 0.2291], ["O", 0.1329, 0.7846, 0.2965], ["Sc", 0.8975, 0.2364, 0.9083], ["O", 0.6429, 0.8389, 0.3355], ["O", 0.5199, 0.2305, 0.2357], ["O", 0.9092, 0.379, 0.7812], ["Hf", 0.3959, 0.4452, 0.4066], ["Sc", 0.3132, 0.5587, 0.749], ["Sc", 0.4202, 0.6793, 0.5159], ["N", 0.1506, 0.4505, 0.6939], ["O", 0.7328, 0.1501, 0.2354], ["O", 0.1447, 0.9809, 0.4431], ["O", 0.4304, 0.4192, 0.8102], ["Sc", 0.5195, 0.3689, 0.6505], ["O", 0.0708, 0.3228, 0.9191], ["Hf", 0.1518, 0.1725, 0.0144], ["Sc", 0.9737, 0.9579, 0.0429], ["O", 0.4634, 0.6516, 0.839], ["N", 0.5051, 0.309, 0.4738], ["N", 0.5227, 0.5784, 0.0745], ["O", 0.9308, 0.6309, 0.78], ["Sc", 0.0846, 0.9656, 0.277], ["Hf", 0.7089, 0.7483, 0.4844], ["O", 0.5374, 0.069, 0.4428], ["Sc", 0.7495, 0.8411, 0.1812], ["Hf", 0.0431, 0.4934, 0.8486], ["Hf", 0.0783, 0.5031, 0.5263], ["N", 0.1536, 0.9978, 0.0996], ["O", 0.6544, 0.7613, 0.9011], ["Hf", 0.8444, 0.4607, 0.3693], ["Sc", 0.9805, 0.7322, 0.3702], ["O", 0.7026, 0.6676, 0.6575], ["Hf", 0.3465, 0.2025, 0.2283], ["O", 0.9479, 0.3953, 0.2097], ["O", 0.6006, 0.1209, 0.9677], ["Sc", 0.7968, 0.5168, 0.7122], ["Sc", 0.8999, 0.2155, 0.2248], ["O", 0.3211, 0.3785, 0.2634], ["N", 0.8183, 0.1491, 0.7744], ["O", 0.6125, 0.9457, 0.7628], ["Sc", 0.6483, 0.111, 0.7227], ["Hf", 0.9577, 0.0262, 0.7407], ["O", 0.5292, 0.3402, 0.9995], ["N", 0.4616, 0.6012, 0.3401], ["Hf", 0.6376, 0.2322, 0.0953], ["O", 0.2918, 0.1642, 0.3936], ["O", 0.9757, 0.5608, 0.0049], ["Hf", 0.3325, 0.9554, 0.0869], ["Hf", 0.2817, 0.6847, 0.2719], ["Sc", 0.624, 0.9432, 0.9475], ["Hf", 0.4691, 0.7396, 0.0071], ["Hf", 0.5571, 0.5013, 0.9234], ["Hf", 0.9545, 0.7736, 0.6518], ["O", 0.8176, 0.2873, 0.4128], ["O", 0.1919, 0.5928, 0.886], ["N", 0.0125, 0.1789, 0.6235], ["O", 0.7973, 0.9088, 0.0143], ["Hf", 0.8254, 0.4857, 0.0833], ["O", 0.0165, 0.1298, 0.3254], ["N", 0.0768, 0.9004, 0.67], ["Sc", 0.4293, 0.2316, 0.8865], ["N", 0.8971, 0.4608, 0.5548], ["N", 0.3094, 0.7661, 0.1026], ["O", 0.177, 0.574, 0.1691], ["O", 0.4346, 0.9163, 0.941], ["Hf", 0.135, 0.4216, 0.2568], ["O", 0.0056, 0.7946, 0.9816], ["O", 0.7395, 0.5305, 0.9123], ["O", 0.6901, 0.3794, 0.6849], ["O", 0.4094, 0.5083, 0.5832], ["Sc", 0.4833, 0.918, 0.3822], ["O", 0.0982, 0.3456, 0.4226], ["O", 0.8639, 0.8649, 0.7822], ["Sc", 0.5788, 0.778, 0.7379], ["O", 0.7899, 0.3117, 0.0323], ["O", 0.2292, 0.5374, 0.4018], ["O", 0.3029, 0.7139, 0.6463], ["O", 0.999, 0.5566, 0.3487], ["O", 0.2478, 0.2256, 0.5992], ["N", 0.8701, 0.8148, 0.495]]}, "run_times": ["r²SCAN and HSE06 on the channel's crystal in our DFT code (4 atoms): 11 s on 16 vCPUs (Intel Xeon).", "melt, quench and vibrations of the glass with PET-MAD, 6 runs (105 atoms): 1,985 to 2,296 s each on 4 vCPUs (AMD EPYC).", "r²SCAN relaxation of the glass in our DFT code, 6 runs (105 atoms): 165 to 854 s each on 16 vCPUs (AMD EPYC, Intel Xeon).", "levels of the glass in our DFT code, once with HSE06 and twice with dielectric-dependent PBE0, 6 runs (105 atoms): 443 to 799 s each on 16 vCPUs (AMD EPYC, Intel Xeon).", "melt and quench of the insulator on the channel with PET-MAD, 10 runs (287 atoms): 928 to 1,371 s each on 16 vCPUs (AMD EPYC, Intel Xeon).", "r²SCAN relaxation of the stack in our DFT code, 10 runs (377 atoms): 457 to 1,034 s each on 16 vCPUs (AMD EPYC, Intel Xeon)."]}